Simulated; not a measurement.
{"formula": "Mn2TiGa", "space_group": "P4/mmm", "property": "magnetic moments under pressure", "method": {"name": "r²SCAN, from cells of slightly less and more volume with the shape and atoms relaxed, at 0 K", "program": "dft", "known_error": "In our tests of r²SCAN on three strongly magnetic metals, the net moment's fall with pressure was within 12% of the measured one in two of them, but three times too small in YFe₂, and in 29 crystals whose d ln m/d ln V was 1 or more, another meta-GGA found no magnetic order in half, and typically differed by a factor of two in the rest."}, "notes": ["r²SCAN can give V, Cr or Mn moments that are too large, or that the real metal lacks, and may then make it far too soft. In one test, on ten metals in which a third or more of the atoms were of those elements and had at least 1 μB, three bulk moduli were 24 to 43% below the measured ones, and the rest within 18%.", "The remaining notes are on the crystal's structure and ground state.", "r²SCAN can give a metal moments that are too large, or that the real one lacks, and can choose the wrong order."], "values": {"log_moment_slope_with_log_volume": 1.66, "hydrostatic_bulk_modulus_GPa": 105}, "structure": {"cell": {"a": 4.046, "c": 3.321}, "sites": [["Mn", "2e", 0, 0.5, 0.5], ["Ti", "1a", 0, 0, 0], ["Ga", "1c", 0.5, 0.5, 0]], "relaxed_in": "r²SCAN", "starting_structure": "a calculated one from the Open Quantum Materials Database"}, "ground_state": {"method": "r²SCAN", "program": "dft", "energy_above_hull_meV_per_atom": 10, "magnetic_order": "ferrimagnetic"}, "notes_on_the_results": {"notes": ["With 2% less and more volume (steps of 0.02 in ln V), and the shape and atoms relaxed, in the same magnetic order, the pressure changes by +2.28 and −1.93 GPa, which is a bulk modulus of 105 GPa. Each 1% of volume changes a by 0.23% and c by 0.53%.", "The integral of the spin density's size, which is 1.78 μB per atom, changes by −3.27% when squeezed and by +3.39% when stretched, so d ln m/d ln V is 1.66. The net moment changes by −0.077 and +0.096 μB per formula unit."]}, "run_times": {"this_property": ["r²SCAN relaxation in a fixed cell, 5 runs (4 atoms, 3,744 k-points, spin-polarised, 1 step): 10 to 17 s each on 16 vCPUs, summing to 74 s."]}}